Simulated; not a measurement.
{"formula": "RbKRuO4", "space_group": "P2_1/m", "property": "electric field gradients and quadrupole couplings", "method": {"name": "r²SCAN", "program": "dft", "known_error": "In our tests on 74 crystals, none a known magnet or with a U, 83 quadrupole couplings lay typically 10% from the measured ones, but small ones can be far off, and in four salts with nearly degenerate d orbitals Fe's Mössbauer splittings were mostly 1.6 to 3 times too large."}, "notes": ["The gradients are for atoms at rest. Vzz is the tensor's principal value of largest size. A coupling is the size of eQVzz/h, for the isotope's tabulated quadrupole moment Q (Stone, IAEA, INDC(NDS)-0833, 2021). A site's number counts its element's sites in the structure's order.", "The gradients are those of the magnetic state, whose order, uneven filling of the orbitals or slight distortion can give a site a gradient or an asymmetry that the structure's symmetry forbids. Where it makes a site's atoms differ, the largest is given. An NQR line leaves out the hyperfine field of that order, which would split it.", "The remaining notes are on the crystal's structure and ground state.", "r²SCAN can choose the wrong magnetic order, or give one to a crystal that really has none."], "caution": "The crystal's structure or ground state is in some doubt; see the notes after the results.", "values": {"sites": {"Rb": {"Vzz_1e21_V_per_m2": -1.68, "asymmetry": 0.46, "isotope": "87Rb", "quadrupole_coupling_size_MHz": 5.41, "highest_NQR_line_MHz": 2.8}, "K": {"Vzz_1e21_V_per_m2": -1.66, "asymmetry": 0.09, "Vzz_axis": "at 40° to its shortest bond (to O)", "isotope": "39K", "quadrupole_coupling_size_MHz": 2.42, "highest_NQR_line_MHz": 1.21}, "Ru": {"Vzz_1e21_V_per_m2": -1.4, "asymmetry": 0.57, "isotope": "101Ru", "quadrupole_coupling_size_MHz": 15.5, "highest_NQR_line_MHz": 4.41}, "O1": {"Vzz_1e21_V_per_m2": 8.67, "asymmetry": 0.1, "isotope": "17O", "quadrupole_coupling_size_MHz": 5.37, "highest_NQR_line_MHz": 1.61}, "O2": {"Vzz_1e21_V_per_m2": 8.64, "asymmetry": 0.03, "isotope": "17O", "quadrupole_coupling_size_MHz": 5.35, "highest_NQR_line_MHz": 1.6}, "O3": {"Vzz_1e21_V_per_m2": 9.92, "asymmetry": 0.15, "isotope": "17O", "quadrupole_coupling_size_MHz": 6.14, "highest_NQR_line_MHz": 1.83}}}, "structure": {"cell": {"a": 6.389, "b": 6.234, "c": 7.615, "beta": 109.21}, "sites": [["Rb", "2e", 0.2016, 0.25, 0.4351], ["K", "2e", 0.3077, 0.25, 0.9605], ["Ru", "2e", 0.7503, 0.25, 0.8081], ["O", "2e", 0.9066, 0.25, 0.0473], ["O", "2e", 0.9224, 0.25, 0.6673], ["O", "4f", 0.4342, 0.5274, 0.2421]], "relaxed_in": "r²SCAN", "starting_structure": "a calculated one from the Alexandria database"}, "ground_state": {"method": "r²SCAN", "program": "dft", "energy_above_hull_meV_per_atom": 40, "magnetic_order": "antiferromagnetic"}, "notes_on_the_results": {"notes": ["The remaining notes are on the crystal's structure and ground state.", "Without a U, the gap in r²SCAN of a compound with moments on an open d shell can be several times too narrow.", "The ground state leaves out spin–orbit coupling, which is strong on Ru, and can change or remove the moments, and with them the order and any gap."]}, "run_times": {"this_property": ["r²SCAN single point with electric field gradients (28 atoms, 75 k-points, spin-polarised): 20 s on 16 vCPUs (AMD EPYC)."]}}